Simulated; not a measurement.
{"formula": "C2H2Cs2N10", "space_group": "P2_12_12_1", "property": "orbital make-up of the electronic states", "method": {"name": "r²SCAN+rVV10, with Löwdin's projections of the states", "program": "our DFT code", "known_error": "In our tests on 61 crystals, our DFT code and VASP agreed within 0.05 eV on a centre and 1 point on a share nine times in ten, but another choice of orbitals often changes a share by 10 to 60% of itself, and typically moves a centre by 0.1 eV, or by 0.3 for an early metal's d and 0.7 for a metal's p."}, "notes": ["Our DFT code projects the states on free atoms' orbitals, made orthogonal by Löwdin's method, and our own script averages over energy, so counts and shares are approximate.", "A shell's centre is the mean energy of the middle 80% of its filled states, over all its element's atoms, and its marks are the means around their 10% and 90% points. Its count includes its share of the bonds, so a formally empty shell has one too.", "Energies are from the valence-band top, and states are counted down to −12 eV, or −17 for Cs 5p. A shell may have gaps between its marks, so its centre is a mean and needn't be a level. Weight in a distant band can pull a mark far out, and the centre too.", "The shares of the highest filled and the lowest empty state are means over any states that are degenerate with them. Those within 0.3 eV can differ, since a flatter band nearby can outweigh that state.", "The rest of the states lies in shells that aren't named, such as most elements' outer s, or in no orbital, as between the atoms. Most metals' empty p shells aren't projected on, so their neighbours' counts and shares take in part of that weight.", "The empty d shell of Cs isn't projected on, so the other atoms' shares take in part of that weight.", "These states are calculated without spin–orbit coupling, which would split Cs 5p.", "The remaining notes are on the crystal's structure and ground state.", "The gap in r²SCAN+rVV10 is typically 20 to 30% too narrow, by our tests."], "caution": "Some of these results are doubtful; see the notes after them.", "values": {"filled_shells": {"Cs 5p": {"electrons_per_atom": 6.0, "centre_eV": -6.73, "lower_mark_eV": -7.3, "upper_mark_eV": -5.7}, "C 2p": {"electrons_per_atom": 2.1, "centre_eV": -6.13, "lower_mark_eV": -10.8, "upper_mark_eV": -1.1}, "N 2p": {"electrons_per_atom": 3.5, "centre_eV": -4.09, "lower_mark_eV": -9.9, "upper_mark_eV": -0.8}, "H 1s": {"electrons_per_atom": 0.5, "centre_eV": -7.67, "lower_mark_eV": -10.4, "upper_mark_eV": -2.3}}, "shares_within_0.3_eV_of_the_valence_band_top_percent": {"N 2p": 85, "C 2p": 9, "H 1s": 1, "the rest": 5}, "shares_within_0.3_eV_of_the_conduction_band_bottom_percent": {"N 2p": 89, "H 1s": 1, "C 2p": 1, "the rest": 9}, "shares_of_the_highest_filled_state_percent": {"N 2p": 85, "C 2p": 10, "H 1s": 1, "the rest": 4}, "shares_of_the_lowest_empty_state_percent": {"N 2p": 89, "H 1s": 1, "the rest": 10}}, "structure": {"cell": {"a": 5.99, "b": 8.557, "c": 17.68}, "sites": [["Cs", "4a", 0.093, 0.0759, 0.4633], ["Cs", "4a", 0.1029, 0.7235, 0.6648], ["C", "4a", 0.0626, 0.5692, 0.3883], ["C", "4a", 0.2258, 0.8073, 0.1792], ["N", "4a", 0.0072, 0.5275, 0.315], ["N", "4a", 0.0169, 0.3604, 0.6635], ["N", "4a", 0.0195, 0.8673, 0.1985], ["N", "4a", 0.0519, 0.4739, 0.448], ["N", "4a", 0.0645, 0.7226, 0.8513], ["N", "4a", 0.0945, 0.1112, 0.658], ["N", "4a", 0.1058, 0.5678, 0.5069], ["N", "4a", 0.1186, 0.7157, 0.4073], ["N", "4a", 0.1456, 0.7089, 0.4829], ["N", "4a", 0.2334, 0.3469, 0.6832], ["H", "4a", 0.1136, 0.3051, 0.3222], ["H", "4a", 0.1023, 0.5766, 0.2732]], "relaxed_in": "r²SCAN+rVV10", "starting_structure": "a measured one from the Crystallography Open Database"}, "ground_state": {"method": "r²SCAN+rVV10", "program": "our DFT code", "energy_above_hull_meV_per_atom": 172, "magnetic_order": "none"}, "notes_on_the_results": {"notes": ["What a shell has below the lowest energy that is counted, as in the 2s bands of N, O and F, is left out, so its count can be short. That limit may run through a band here, so the marks and centres of C 2p and H 1s may depend on it.", "The highest energy at which Cs 5p holds most of the states is −6.41 eV, and the next band begins 0.15 eV above that."]}, "run_times": {"this_property": ["Our DFT code, r²SCAN+rVV10 single point with density of states (64 atoms, 45 k-points, 280-point k-mesh for the density of states): 7.1 min on 16 vCPUs (AMD EPYC)."]}}